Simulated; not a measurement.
{"formula": "SmNbO4", "space_group": "C2/c", "property": "the electronic and static permittivities, Born charges and optical vibrations at Γ", "method": {"name": "the dielectric response, starting from the crystal as relaxed in r²SCAN0", "program": "our DFT code", "run_in": "r²SCAN0", "as_run": ["Our DFT code calculated the response to a field and the vibrations at Γ by perturbation theory in r²SCAN0, for the relaxed crystal. The force constants come from a coarser k-mesh than usual, and are corrected by the change that r²SCAN shows between the two."], "by_quantity": ["birefringence: r²SCAN0, of the electrons alone, at long wavelengths; in size", "refractive index: r²SCAN0, of the electrons alone, at long wavelengths"], "in_general": "Perturbation theory gives the electronic permittivity and, except in most magnets, the Born charges. Where it can't take the ground state's functional, another stands in. Harmonic vibrations give the ions' part. Against measurements, r²SCAN's electronic permittivity was typically 5% off (HSE06's 2%), at worst 31% high or 66% low, and the top frequency 3%. Across 120 crystals, r²SCAN's static permittivity was typically 4% off below 20, and 21% above. Our DFT code gives the electrons' response and force constants. A repeat uses VASP. Our own scripts take slopes where runs give only forces or Berry phases, impose symmetry and sum rules, find the modes, and apply Gonze and Lee's formulas.", "caveats": ["Our PAW files hold the 4f electrons of Sm in the core, as those of a trivalent ion, so its 4f moments and levels are left out unless a method treats that shell by name."]}, "notes": ["Our DFT code calculated the response to a field and the vibrations at Γ by perturbation theory in r²SCAN0, for the relaxed crystal. The force constants come from a coarser k-mesh than usual, and are corrected by the change that r²SCAN shows between the two."], "structure": {"cell": {"a": 7.143, "b": 11.133, "c": 5.112, "beta": 131.27}, "sites": [["Sm", "4e", 0, 0.1291, 0.25], ["Nb", "4e", 0, 0.6055, 0.25], ["O", "8f", 0.1537, 0.2924, 0.6603], ["O", "8f", 0.2414, 0.4675, 0.1944]], "relaxed_in": "r²SCAN0", "starting_structure": "a calculated one from the Materials Project"}, "values": {"electronic_permittivity": 4.05, "static_permittivity": 18.9, "refractive_index": 2.012, "birefringence": 0.096, "lowest_optical_vibration_at_Γ_in_cm⁻¹": 123, "highest_vibration_at_Γ_without_the_longitudinal_shift_in_cm⁻¹": 844, "highest_vibration_at_Γ_with_the_longitudinal_shift_in_cm⁻¹": 873}, "notes_on_the_results": {"notes": ["Electronic permittivity ε∞, with the ions held: 3.90 along b, and from 3.97 to 4.28 in the plane of a and c, with a mean of 4.05. Well below the gap and above the vibrations, the mean gives a refractive index of 2.012, and the birefringence is 0.096.", "Born charges in e, as means over directions: Sm +4.28, Nb +5.52 (principal values +4.81, +5.28 and +6.46), O1 −2.44 (principal values −4.14, −1.90 and −1.28), O2 −2.46 (principal values −3.74, −1.86 and −1.78).", "Static permittivity, with the ions free and the cell held: 12.1 along b, and from 13.6 to 30.8 in the plane of a and c, with a mean of 18.9. Of the 14.8 that the ions add to the mean, 6.99 comes from the vibration at 137 cm⁻¹ (kinetic energy 85% O and 10% Nb), 1.53 from that at 178 cm⁻¹ (83% O and 17% Sm) and 1.51 from that at 251 cm⁻¹ (91% O). The polar vibrations' mean frequency, weighted by what each adds and taken over inverse squares, is 174 cm⁻¹.", "Optical vibrations at Γ, without the longitudinal shift, run from 123 to 844 cm⁻¹, and number 33. The lowest one's kinetic energy is 74% Sm and 22% Nb, and the highest one's 96% O. With the field that a long polar wave brings, the highest frequency in any direction is 873 cm⁻¹, and that vibration's kinetic energy is 80% O and 19% Nb."]}, "run_times": {"this_calculation": ["Our DFT code, r²SCAN0 DFPT Γ-point phonons with their ground state (12 atoms, 36 k-points): 10 min on 16 vCPUs (AMD EPYC).", "Our DFT code, r²SCAN DFPT Γ-point phonons with their ground state, 2 runs (12 atoms): 46 s (36 k-points) and 79 s (60 k-points) on 16 vCPUs (AMD EPYC).", "Our DFT code, r²SCAN0 single point (12 atoms, 16 k-points): 33 s on 16 vCPUs (Intel Xeon).", "Our DFT code, r²SCAN0 DFPT permittivity and Born charges with their ground state, 2 runs (12 atoms): 1.9 min (16 k-points) and 7.7 min (75 k-points) on 16 vCPUs (AMD EPYC).", "Together these used 6.0 vCPU-hours."]}}